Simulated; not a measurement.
{"formula": "Rb2PdVS4", "space_group": "Fddd", "property": "Bader charges", "method": {"name": "r²SCAN+rVV10, with Bader's analysis of the density", "program": "our DFT code", "known_error": "In our tests on over 100 crystals, our DFT code's and VASP's mean charges of an element differed by 0.01 e in the median, and by about 0.3 e at most, in perchlorates, where our DFT code's match a calculation with all the electrons."}, "notes": ["A Bader charge is not an oxidation state: in a salt it's usually smaller, and in an alloy it also counts how the atoms share the space.", "Our own script averages the atoms' charges, and gives any maximum of the density on a bond between two like atoms of a non-metal or metalloid to those atoms.", "Electrons between the atoms, as in an electride, count as an atom's unless the density has a maximum there."], "caution": "The crystal's structure or ground state is in some doubt; see the notes after the results.", "values": {"mean_charges_e": {"Rb": 0.83, "Pd": 0.17, "V": 1.55, "S": -0.84}, "mean_basin_volumes_Å3": {"Rb": 27.8, "Pd": 20.4, "V": 9.7, "S": 30.9}}, "structure": {"origin_choice": 2, "cell": {"a": 5.606, "b": 13.246, "c": 22.542}, "sites": [["Rb", "16g", 0.125, 0.125, 0.3009], ["Pd", "8a", 0.125, 0.125, 0.125], ["V", "8b", 0.125, 0.125, 0.625], ["S", "32h", 0.0974, 0.2754, 0.8214]], "relaxed_in": "r²SCAN+rVV10", "starting_structure": "a calculated one from the Alexandria database"}, "ground_state": {"method": "r²SCAN+rVV10", "program": "our DFT code", "energy_above_hull_meV_per_atom": 69, "magnetic_order": "antiferromagnetic"}, "notes_on_the_results": {"notes": ["The remaining notes are on the crystal's structure and ground state.", "Only some starts reach its moments, and DFT often gives such a metal moments that the real one lacks, so this one's may not be real.", "In its magnetic order, a distortion strains the crystal by up to 0.5% and shifts atoms by up to 0.04 Å, which is averaged out in the structure that is given."]}, "run_times": {"this_property": ["Our DFT code, r²SCAN+rVV10 single point with Bader charges (32 atoms, 180 k-points, spin-polarised): 5.9 min on 16 vCPUs (Intel Xeon)."]}}